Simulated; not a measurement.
{"formula": "PbTiO3", "space_group": "P4mm", "property": "relaxed structure and ground state", "method": {"name": "LAK", "program": "VASP 6.6.1", "in_general": "The crystal is relaxed with density functional theory in VASP, a plane-wave PAW code, using LAK, a meta-GGA functional, with spin. DFT starts from a learned potential's guess (PET-MAD or PET-OMat) where that lies near the starting structure, and from the starting structure too where the guess goes far. A few collinear magnetic orders are tried wherever a moment survives, and the relaxation keeps the starting symmetry unless such an order lowers it. All this is at 0 K, for perfectly ordered crystals, without zero-point energy, spin–orbit coupling, a Hubbard U or long-range dispersion forces. VASP gives the energies, forces and stresses, and our own optimiser moves the atoms and the cell, with the stress corrected for the finite cutoff.", "caveats": ["Spin–orbit coupling, which is left out, may narrow this gap. In our tests on 186 insulators with lead, pooled over methods from PBE and r²SCAN to hybrids and G₀W₀, it took 0.3 eV off the gap in the median, and up to 1.4."]}, "values": {"volume_Å3_per_atom": 14.07, "density_g_per_cm3": 7.15, "formation_energy_eV_per_atom": -2.609, "band_gap_eV": 2.49, "least_direct_gap_eV": 3.5, "magnetic_order": "none"}, "structure": {"cell": {"a": 3.85, "c": 4.748}, "sites": [["Pb", "1a", 0, 0, 0], ["Ti", "1b", 0.5, 0.5, 0.4448], ["O", "1b", 0.5, 0.5, 0.8102], ["O", "2c", 0.5, 0, 0.3344]], "relaxed_in": "LAK", "starting_structure": "a measured one from the Crystallography Open Database", "before_relaxation": {"space_group": "P4mm", "cell": {"a": 3.899, "c": 4.15}, "sites": [["Pb", "1a", 0, 0, 0], ["Ti", "1b", 0.5, 0.5, 0.4618], ["O", "1b", 0.5, 0.5, 0.887], ["O", "2c", 0.5, 0, 0.385]]}}, "measured": ["Measured at 298 K: a = 3.899 Å and c = 4.150 Å (Yoshiasa et al., Acta Crystallographica B, 2016; COD 2107521). The relaxed volume is 11.6% larger. In the measured cell, the relaxed fractional coordinates put every atom within 0.17 Å of its measured place."], "notes_on_the_results": {"notes": ["Relaxed PbTiO₃: space group P4mm, 5 atoms in the primitive cell, 14.07 Å³ per atom, 7.15 g/cm³", "Neighbours: Pb has 8 O (4 at 2.50 and 4 at 2.87 Å). Ti has 5 O (1 at 1.73 and 4 at 2.00 Å) [TiO₅ square pyramid]. O1 has 1 Ti at 1.73 Å and 4 Pb at 2.87 Å. O2 has 2 Ti at 2.00 Å (150° apart) and 2 Pb at 2.50 Å. The shortest Pb–Ti distance is 3.45 Å, Pb–Pb 3.85 Å and Ti–Ti 3.85 Å.", "Formation energy: −2.609 eV per atom, from fcc Pb (space group Fm-3m), ω-Ti (space group P6/mmm, ferrimagnetic in LAK, unlike the real metal; LAK puts this form 16 meV per atom lower than hcp Ti) and O₂ molecules.", "Magnetism: no moments survive from a start with parallel spins.", "Band gap (LAK): 2.49 eV, indirect, from X to Z. The least direct gap is 3.50 eV, at X. Spin–orbit coupling, which is left out, may narrow this gap. In our tests on 186 insulators with lead, pooled over methods from PBE and r²SCAN to hybrids and G₀W₀, it took 0.3 eV off the gap in the median, and up to 1.4."]}, "run_times": {"this_calculation": ["VASP, LAK single point (5 atoms, 5×5×5 k-mesh, spin-polarised, light settings): 67 s on 4 vCPUs (AMD EPYC).", "The learned potential PET-OMat, finite-difference Hessian to precondition DFT's relaxation, 3 runs (5 atoms): 8 to 10 s each on 4 vCPUs (AMD EPYC), summing to 26 s.", "VASP, LAK relaxation, 3 runs (5 atoms): from 86 s (64 k-points, 3 steps) to 2.6 min (256 k-points, 3 steps) on 4 vCPUs (Intel Xeon), summing to 6.7 min.", "VASP, LAK single point with band energies (5 atoms, 150 k-points, bands at 110 k-points): 2.6 min on 4 vCPUs (Intel Xeon).", "Together these used 43 vCPU-minutes."]}}